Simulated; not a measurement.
{"formula": "Sr5V3O13", "space_group": "P6_3/m", "property": "band gap and magnetic moments under pressure", "method": {"name": "r²SCAN, from cells of slightly less and more volume with the shape and atoms relaxed, at 0 K", "program": "dft", "known_error": "In our tests of r²SCAN on nine mostly stiff crystals without moments, the gap's dE/d ln V was on average 1.0 eV from the measured one and its dE/dP 7 meV per GPa, though a soft crystal's error per GPa can be many times that, and those tests say nothing of a magnet's slopes."}, "notes": ["The remaining notes are on the crystal's structure and ground state.", "Where the moments lie on non-metals, the gap in r²SCAN can be far narrower than a hybrid functional's.", "r²SCAN can choose the wrong magnetic order, or give one to a crystal that really has none."], "structure": {"cell": {"a": 10.072, "c": 7.426}, "sites": [["Sr", "4f", "1/3", "2/3", 0.0014], ["Sr", "6h", 0.0097, 0.2561, 0.25], ["V", "6h", 0.3996, 0.3665, 0.25], ["O", "2a", 0, 0, 0.25], ["O", "6h", 0.1625, 0.6787, 0.25], ["O", "6h", 0.5327, 0.1292, 0.25], ["O", "12i", 0.094, 0.3433, 0.5669]], "relaxed_in": "r²SCAN", "starting_structure": "a calculated one from the Alexandria database"}, "values": {"gap_slope_with_pressure_meV_per_GPa": -21.2, "gap_slope_with_log_volume_eV": 1.55, "least_direct_gap_slope_with_log_volume_eV": 1.54, "log_moment_slope_with_log_volume": 0.04, "hydrostatic_bulk_modulus_GPa": 73.3}, "ground_state": {"method": "r²SCAN", "program": "dft", "energy_above_hull_meV_per_atom": 20, "band_gap_eV": 1.93, "magnetic_order": "antiferromagnetic"}, "notes_on_the_results": {"notes": ["With 2% less and more volume (steps of 0.02 in ln V), and the shape and atoms relaxed, in the same magnetic order, the pressure changes by +1.55 and −1.38 GPa, which is a bulk modulus of 73.3 GPa. Each 1% of volume changes a by 0.39% and c by 0.21%.", "The r²SCAN gap changes by −32 meV when squeezed and by +30 meV when stretched, so dE/d ln V is 1.55 eV and dE/dP is −21.2 meV per GPa.", "The gap stays direct, so the least direct gap has nearly the same slope.", "The integral of the spin density's size, which is 0.05 μB per atom, changes by −0.08% when squeezed and by +0.09% when stretched, so d ln m/d ln V is 0.04."]}, "run_times": {"this_property": ["r²SCAN relaxation in a fixed cell, 7 runs (42 atoms, 80 k-points, spin-polarised): from 75 s (3 steps) to 2.9 min (6 steps) on 16 vCPUs (AMD EPYC), summing to 13 min.", "r²SCAN single point with band energies, 3 runs (42 atoms, 80 k-points, bands at 23 k-points, spin-polarised): 70 to 78 s each on 16 vCPUs (AMD EPYC), summing to 3.6 min.", "Together these used 4.4 vCPU-hours."]}}